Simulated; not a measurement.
{"formula": "Rb2PbS2", "space_group": "P2_1/c", "property": "band gap", "method": {"name": "HSE06, without phonons or spin–orbit coupling, but for the values that name the coupling", "program": "dft", "known_error": "In our tests on 150 semiconductors to which it gave 1 to 4 eV, HSE06 missed the measured gap by 0.3 eV on average, and was up to about 1 eV too narrow in ionic ones."}, "notes": ["The change that spin–orbit coupling makes to the gap is from HSE06 made self-consistent with it.", "In our tests on 16 gaps under 4 eV, HSE06 with the coupling was 0.2 eV narrower than measured on average, and it can be 1 eV narrower in an ionic crystal."], "structure": {"cell": {"a": 10.65, "b": 8.289, "c": 8.124, "beta": 105.72}, "sites": [["Rb", "4e", 0.0343, 0.2335, 0.0164], ["Rb", "4e", 0.3157, 0.6482, -0.0036], ["Pb", "4e", 0.357, 0.146, 0.9294], ["S", "4e", 0.1488, 0.5346, 0.2799], ["S", "4e", 0.46, 0.5327, 0.7063]], "relaxed_in": "r²SCAN+rVV10", "starting_structure": "a calculated one from the Open Quantum Materials Database"}, "values": {"band_gap_eV": 2.23, "gap_type": "direct", "valence_top_at": "Γ", "conduction_bottom_at": "Γ", "least_direct_gap_eV": 2.23, "band_gap_with_spin_orbit_eV": 2.08, "least_direct_gap_with_spin_orbit_eV": 2.08}, "ground_state": {"method": "r²SCAN+rVV10", "program": "dft", "energy_above_hull_meV_per_atom": 10, "band_gap_eV": 1.85, "band_gap_with_spin_orbit_eV": 1.69, "magnetic_order": "none"}, "run_times": {"this_property": ["HSE06 single point with band energies (20 atoms, 18 k-points, bands at 6 k-points): 35 s on 32 vCPUs (Intel Xeon).", "HSE06 single point (20 atoms, 6 k-points): 10 s on 16 vCPUs (AMD EPYC).", "HSE06+SOC single point (20 atoms, 6 k-points): 45 s on 16 vCPUs (AMD EPYC).", "Together these used 33 vCPU-minutes."]}}